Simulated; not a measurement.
{"fragment": "CH3CHOH", "formula": "C2H5O", "covered_by": "dmbd*, 2 in the cell, or 1.3 a nm²", "abbreviations": {"dmbd": "2,3-dimethylbutadiene, C6H10"}, "face": "Ru(0001)", "about": "Part of a network of reactions for the thermal atomic layer deposition of Ru on itself. The slab was cut from the crystal at rev-vdW-DF2's lattice (a = 2.711, c = 4.276 Å), and is 6.4 Å thick, with its lowest 50% of atoms held. In rev-vdW-DF2's tests of this slab with Cl, CO and an adatom, a finer k-mesh than the energies' moved an energy of adsorption by up to 0.01 eV (0.5%), a wider cell (where the site was the same) by 0.01 eV (0.6%), and more held layers by 0.07 eV (3.3%), where the percentages are of those energies' mean size.", "method": "Plane-wave PAW DFT in our DFT code. rev-vdW-DF2 made the structures and vibrations, from starts that learned potentials proposed, and r²SCAN+rVV10, optB88-vdW and RPBE are single points on those structures. optB88-vdW is close kin to rev-vdW-DF2, so their agreement shows little. RPBE has no dispersion, so it binds large fragments too weakly, to the slab and to each other. A star marks what is adsorbed. Energies are electronic, with no zero-point energy unless they say so. PET-MAD ran with D3 dispersion. The slab is Ru100, with its lowest 50 atoms held, in a cell of 1.59 nm² by 25 Å, with a dipole correction. Its k-mesh is 2×2 shifted for structures and 3×3 shifted for energies, which are extrapolated from a Gaussian smearing of 0.2 eV. Each energy had a search for lower electronic states. rev-vdW-DF2's also tested for a magnet, and the other methods have spin only where it found one. In a bond or a structure the slab's atoms are marked (s) and the layer's (l), and z is from the slab's highest atom under the layer alone. Atoms count as bonded within 1.22 times the sum of their covalent radii plus 0.1 Å, and hollows of different stacking aren't told apart. Wavenumbers are with the slab held still, so by the reduced mass the stretch of a bond to one of its atoms is too low, by up to about half where that atom is much the lighter. The layer is held still too, so the stretch of a heavy atom's bond to one of its light atoms can be several times too low. The layer's copies are spectators, and whatever the equation names is added to them. Every structure has that same count, which stay whole on the slab but are arranged anew, and its energy is taken against the layer alone, as its own search arranged it, which needn't be the lowest way. What is added can squeeze the spectators into the rest of a small cell, which can cost more than on a wide face at this coverage. Only a metal atom that is added, bare or in a complex, may bond to spectators, and not if one of its ligands is their like. Any other bond to one counts as another species, and so as another step. Whether such a layer would form, or last at a process's temperature, isn't tested here.", "the_layer_alone_in_rev-vdW-DF2": {"copies_by_their_bonds": {"C to 1 Ru (×2); C to 2 Ru; C to 3 Ru; H to 1 Ru (×2)": 1, "C to 1 Ru (×3); C to 3 Ru": 1}}, "known_errors": ["Against 9 binding energies of H, O and small molecules on Ru, Rh and Ir, derived from measurements, the mean absolute error was 0.33 eV (29% of the mean size) in rev-vdW-DF2, 0.49 (43%) in r²SCAN+rVV10, 0.33 (29%) in optB88-vdW and 0.29 (25%) in RPBE. In rev-vdW-DF2, all of them were too strong. RPBE's error is mostly that of NH₃ and two alkanes, which it binds too weakly or not at all. In rev-vdW-DF2, 7 differences between them of over 0.2 eV (0.61 on average) were 25% off, and 100% had the right sign. So rev-vdW-DF2 missed our pass mark (0.2 eV and 25%, with differences under 50% off and 85% right in sign). Trends between faces are barely tested. No measured case had a halogen, a precursor or a large ligand, or was on Mo or a compound.", "That check is of clean faces. Among spectators only two values were checked, water's binding among O on Ru and CO's barrier to burning among O on Rh (with 0.44 of a layer, against the measured 0.5), and the mean absolute error was 0.18 eV (20% of the mean size) in rev-vdW-DF2, 0.33 (37%) in r²SCAN+rVV10, 0.18 (21%) in optB88-vdW and 0.27 (30%) in RPBE. These are too few for a pass.", "A lower arrangement may exist. A fragment that is no step's reactant has seldom had such a start.", "Of 161 random states and tops on covered faces, a search twice as long from another seed found one lower by over 0.1 eV for 29 (18%), by 1.12 eV at most, and only a higher one for 25. It found one for 1 of the 2 that had none.", "In 14 random cases with no spin in the narrower cells, VASP's r²SCAN+rVV10 gave the saddles' heights over their two ends within 0.008 eV of this program's on average (1.0% of their mean size), and 0.04 eV at worst."], "search": "The learned potential PET-MAD relaxed 73 starts, and then 32 changes to the lowest. Some were set aside, as a spectator broke up (4 starts); it bonded to a spectator (2 starts). Another learned potential relaxed the lowest again. DFT relaxed 4 of the proposed structures.", "reaction": "2 CH4(g) + H2O(g) → CH3CHOH* + 2.5 H2(g)", "its_energy_eV": {"covered": {"rev-vdW-DF2": 1.38, "r²SCAN+rVV10": 1.38, "optB88-vdW": 1.31, "RPBE": 2.78, "range": "1.47 eV, 86% of their mean size (0.07 eV without RPBE)", "signs": "agree"}, "clean": {"rev-vdW-DF2": 1.23, "r²SCAN+rVV10": 1.24, "optB88-vdW": 1.26, "RPBE": 2.47}}, "rise_from_the_clean_face_eV": {"rev-vdW-DF2": 0.15, "r²SCAN+rVV10": 0.14, "optB88-vdW": 0.06, "RPBE": 0.32, "range": "0.26 eV, 155% of their mean size (0.09 eV without RPBE)", "signs": "agree"}, "in_rev-vdW-DF2": {"bonded": "C to 2 Ru; H to 1 Ru; O to 1 Ru", "bonded_on_the_clean_face": "C to 2 Ru; H to 1 Ru; O to 1 Ru", "bonds_to_the_slab_Å": {"C5–Ru(s)": [2.13, 2.5], "H6–Ru(s)": [1.97], "O7–Ru(s)": [2.26]}, "own_bonds_Å": {"C1–H2": 1.11, "C1–H3": 1.1, "C1–H4": 1.1, "C1–C5": 1.52, "C5–H6": 1.16, "C5–O7": 1.49, "O7–H8": 0.98}, "bader_charge_e": -0.3, "bader_charges_e": {"C1": 0.03, "H2": -0.01, "H3": 0.01, "H4": 0.02, "C5": 0.16, "H6": -0.04, "O7": -1.01, "H8": 0.54}, "work_function_eV": {"the_layer_alone": 4.05, "with_it": 3.78}, "wavenumbers_cm-1": "73 132 162 211 241 289 395 465 581 735 950 982 1017 1100 1211 1334 1353 1413 1425 2306 2898 2980 3010 3443", "to_the_nearest_spectators_Å": ["O7–C(l) 3.30", "H8–H(l) 3.39"], "structure_Å": "C1 0.00 0.00 2.99; H2 0.00 0.61 3.91; H3 0.72 -0.82 3.10; H4 -1.00 -0.45 2.85; C5 0.34 0.86 1.78; H6 -0.45 1.70 1.81; O7 1.57 1.65 2.07; H8 2.30 1.00 2.20; Ru(s) -0.79 2.05 -0.10; Ru(s) 0.57 -0.23 -0.04; Ru(s) 1.99 2.08 -0.12; C(l) 0.92 4.85 2.57; H(l) 5.09 2.84 2.78"}, "notes": ["Some of the clean face's values are from a cell of another width."], "run_times": ["a search for a fragment's layers with the learned potential PET-MAD (212 atoms): 4,407 s on 16 vCPUs (AMD EPYC).", "anneals by molecular dynamics, and relaxations with a learned potential, and not DFT (132 atoms): 113 s on one shared H100.", "relaxations with a learned potential, and not DFT, 2 runs (132 to 140 atoms): 1 to 2 s each on one shared H100.", "rev-vdW-DF2 relaxation of a slab in our DFT code, 8 runs (132 to 140 atoms): 158 to 818 s each on 16 vCPUs (AMD EPYC, Intel Xeon).", "a run of our DFT code that needed more memory (132 atoms): 815 s on 16 vCPUs (AMD EPYC).", "rev-vdW-DF2 single point on a slab in our DFT code, with a search for lower electronic states (132 atoms): 463 s on 32 vCPUs (AMD EPYC).", "a search for a fragment's poses with the learned potential PET-MAD (108 atoms): 551 s on 16 vCPUs (AMD EPYC).", "a search for a fragment's poses among spectators with the learned potential PET-MAD (140 atoms): 658 s on 16 vCPUs (AMD EPYC).", "r²SCAN+rVV10 single point on a slab in our DFT code, with a search for lower electronic states, 2 runs (132 to 140 atoms): 349 to 984 s each on 16 vCPUs (AMD EPYC, Intel Xeon).", "optB88-vdW single point on a slab in our DFT code, with a search for lower electronic states, 2 runs (132 to 140 atoms): 102 to 168 s each on 16 vCPUs (AMD EPYC).", "RPBE single point on a slab in our DFT code, with a search for lower electronic states, 2 runs (132 to 140 atoms): 103 to 126 s each on 16 vCPUs (AMD EPYC, Intel Xeon).", "rev-vdW-DF2 single point on a slab in our DFT code, with a search for lower electronic states, 3 runs (132 to 140 atoms): 83 to 1,747 s each on 16 vCPUs (AMD EPYC, Intel Xeon).", "rev-vdW-DF2 force constants of an adsorbate by finite differences in our DFT code, 2 runs (140 atoms): 896 to 1,689 s each on 16 vCPUs (AMD EPYC, Intel Xeon)."]}